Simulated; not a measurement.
{"formula": "GaNbO4", "space_group": "Pnc2", "property": "refractive index and optical absorption", "method": {"name": "r²SCAN by independent particles, moved to HSE06's gap, without excitons, local fields, phonons or spin–orbit coupling", "program": "dft", "known_error": "In our tests on 54 crystals with direct gaps over 1.2 eV, it missed the refractive index measured below the gap by 3% on average, while Abbe numbers were about a quarter too high, and absorption near the edge was often only half the measured."}, "notes": ["The onsets share the error of HSE06's gap. In our tests on 35 oxides of early transition metals to which it gave over 4 eV, HSE06's gap was always wider than the measured one, mostly an edge of absorption, by 1.0 eV on average.", "Coordinates of k are in the reciprocal axes of the conventional cell.", "The remaining notes are on the crystal's structure and ground state.", "In a wide-gap oxide of Ti, V, Nb, Ta, Mo or W, the gap in r²SCAN is typically 0 to 15% below the measured edge of absorption, by our tests."], "structure": {"cell": {"a": 4.913, "b": 4.657, "c": 5.58}, "sites": [["Ga", "2a", 0, 0, 0], ["Nb", "2b", 0.5, 0, 0.3658], ["O", "4c", 0.1809, 0.2295, 0.2783], ["O", "4c", 0.3248, 0.7241, 0.5569]], "relaxed_in": "r²SCAN", "starting_structure": "a calculated one from the Alexandria database"}, "values": {"refractive_index_at_long_wavelengths": 2.19, "electronic_permittivity": 4.78, "refractive_index_at_589_nm": 2.24, "refractive_index_at_589_nm_by_polarisation": {"along a": 2.3, "along b": 2.3, "along c": 2.13}, "birefringence_at_long_wavelengths": 0.156, "birefringence_at_589_nm": 0.175, "abbe_number": 28, "onset_of_direct_absorption_at_1_per_μm_eV": 4.84, "onset_above_band_gap_eV": 0.14, "onset_of_direct_absorption_at_10_per_μm_eV": 5.0, "direct_absorption_at_589_nm_per_μm": 0, "efficiency_of_an_ideal_solar_cell_0.5_μm_thick_by_direct_absorption_percent": 0.0}, "ground_state": {"method": "r²SCAN", "program": "dft", "energy_above_hull_meV_per_atom": 22, "magnetic_order": "none"}, "notes_on_the_results": {"notes": ["Every transition is moved up by 1.11 eV, which makes the least direct gap 4.80 eV, as in HSE06. The band gap in HSE06 is 4.71 eV, and without phonons nothing is absorbed between the two.", "The transition across r²SCAN's least direct gap, at a point near k = (0.17, 0.29, 0), is weak: its Kane energy 2|p|²/m is 0.08 eV, as a mean over polarisations (0.08 along a, 0.15 along b and 0.02 along c). The first transition at that point whose mean Kane energy is 1 eV or more lies 1.75 eV higher.", "Some polarisation reaches 1 per μm at 4.82 eV, and at 4.96 eV all of them do, a spread of 0.15 eV. By axis, it is first reached at 4.82 eV along a, 4.84 eV along b and 4.96 eV along c.", "Up to 12 eV, the mean ε₂, smoothed, has peaks of 7.2 at 6.4 eV and 5.1 at 9.5 eV.", "The remaining notes are on the crystal's structure and ground state.", "The crystal lies 22 meV per atom above another structure of this formula, one from the Materials Project in space group C2/m."]}, "run_times": {"this_property": ["HSE06 single point with band energies (12 atoms, 54 k-points, bands at 11 k-points): 18 s on 16 vCPUs (AMD EPYC).", "r²SCAN single point with independent-particle optics, 2 runs (12 atoms, 128 k-points): 20 s (1 k-point for the optics, 30 empty bands) and 4.2 min (41 empty bands) on 4 vCPUs (AMD EPYC).", "Together these used 23 vCPU-minutes."]}}